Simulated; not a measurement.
{"formula": "AlSb", "space_group": "F-43m", "property": "point defect", "of": {"defect": "interstitial Sb"}, "method": {"name": "r²SCAN+rVV10 supercell at one k-point, searched from several starting structures in PBEsol, corrected for its size, and set against HSE06's band edges, with the energies of the states that are stable or nearly so from a larger supercell of 128 atoms", "program": "VASP 6.6.1, with our DFT code for the band edges and the permittivity, and pydefect 0.10.1 for the correction", "known_error": "This sort of defect wasn't checked systematically, but donors' levels deeper than 0.1 eV were 0.4 eV from measured ones on average, and anion vacancies' 0.6 eV; formation energies were 0.5 eV off for Schottky and Frenkel pairs, nearly all in halides, and a like calculation of neutral oxygen vacancies was 0.8 eV off; those tests had no larger supercell."}, "notes": ["Charges from +3 to −3 were calculated, in a supercell of 54 atoms whose images lie 13.1 Å apart. There, at one mean-value k-point, away from Γ, VASP relaxed 29 defect structures with PBEsol, and then, with r²SCAN+rVV10, the best at each charge that the defect held. A relaxation stops, often at its first step in the second functional, once it is predicted to gain under 4 meV more in the first or 8 meV in the second, and that gain is counted. One that runs out of steps may have up to 50 meV left. The size correction (after Kumagai and Oba) uses a static permittivity of 11.4.", "The remaining notes are on the crystal's structure and ground state.", "The gap in r²SCAN+rVV10 is typically 20 to 30% too narrow, by our tests.", "With spin–orbit coupling a gap in r²SCAN+rVV10 is usually too narrow, so it needn't be nearer the real one than the gap without."], "caution": "Some of these results are doubtful; see the notes after them.", "values": {"host_band_gap_eV": 1.76, "stable_charges": [3, 1, 0, -1], "further_charges_may_be_stable": true, "transition_levels": [{"charges": "+3/+1", "above_valence_band_eV": 0.22, "below_conduction_band_eV": 1.54}, {"charges": "+1/0", "above_valence_band_eV": 0.62, "below_conduction_band_eV": 1.14}, {"charges": "0/-1", "above_valence_band_eV": 0.86, "below_conduction_band_eV": 0.9}], "formation_energy_with_fermi_level_at_valence_band_top_eV": {"+3": 2.28, "+2": 2.56, "+1": 2.72, "0": 3.34, "-1": 4.2}, "formation_energy_with_fermi_level_in_mid_gap_eV": 3.32, "growth_for_these_energies": {"favours_the_defect": "most", "chemical_potentials_from_elements_at_0_K_eV": {"Sb": 0.0}, "in_equilibrium_with": ["elemental Sb"]}, "opposite_growth": {"chemical_potentials_from_elements_at_0_K_eV": {"Sb": -0.48}, "in_equilibrium_with": ["elemental Al"], "adds_to_formation_energy_eV": 0.48}, "unpaired_electrons": {"+3": 0, "+1": 0, "0": 1, "-1": 0}, "capture_of_a_carrier": {"charge_before": 0, "captures": "electron", "zero_phonon_line_eV": 0.9, "relaxation_energy_eV": 0.13, "mean_phonon_energy_meV": 31, "huang_rhys_factor": 4.2, "classical_barrier_to_nonradiative_capture_eV": 1.13, "emission_peak_if_radiative_eV": 0.77, "emission_width_at_300_K_eV": 0.21}}, "structure": {"cell": {"a": 6.158}, "sites": [["Al", "4a", 0, 0, 0], ["Sb", "4c", 0.25, 0.25, 0.25]], "relaxed_in": "r²SCAN+rVV10", "starting_structure": "a measured one from the Crystallography Open Database"}, "ground_state": {"method": "r²SCAN+rVV10", "program": "our DFT code", "energy_above_hull_meV_per_atom": 0, "magnetic_order": "none"}, "notes_on_the_results": {"notes": ["Aligned by the mean electrostatic potential, HSE06's valence-band top lies 0.21 eV below r²SCAN+rVV10's, and its conduction-band bottom 0.13 eV above r²SCAN+rVV10's, whose gap is 1.42 eV with the supercell's settings. These values leave out spin–orbit coupling, which narrows the ground state's gap by 0.21 eV. Unless it is said below, a deep level stays put while those edges move, so its depth changes by that edge's shift.", "With r²SCAN+rVV10, VASP also relaxed the states that are stable or nearly so in a larger supercell, of 128 atoms whose images lie 17.4 Å apart, and corrected them likewise. That changed their energies by −0.12 eV at +3, +0.06 eV at +2, +0.03 eV at +1, +0.07 eV at 0, +0.13 eV at 0 with the hole trapped and −0.03 eV at −1. The results include those changes, while the structures, the relaxation that follows a capture and any other state's energy are the first cell's. Counting from the valence-band top, the first cell alone gave (+3/+2) at 0.09 eV; (+2/+1) at 0.19 eV; (+1/0) unsettled at 0.56 eV; (0/−1) at 0.98 eV. A still larger cell might move (0/−1) by up to as much again, either way.", "The level (+3/+1) takes more than one electron at once, but there the charge +2 lies 0.06 eV higher, so near that a negative U isn't shown.", "At a charge of −1, it has 3 Al at 2.50 to 2.75 Å and 1 Sb at 2.86 Å, and one Sb atom has moved 1.5 Å away from it. At a charge of 0, with one unpaired electron and 56% of the atoms' spin on two Sb, it has 3 Al at 2.55 to 2.81 Å and 1 Sb at 2.81 Å, and one Sb atom has moved 1.5 Å away from it. At a charge of +1, it has 3 Al at 2.53 to 3.08 Å and 2 Sb at 2.79 to 2.99 Å, and one Al atom has moved 0.8 Å away from it. At a charge of +3, it has 4 Al at 2.88 Å and 6 Sb at 3.13 Å.", "At a charge of 0 the defect can capture an electron from the conduction-band bottom, which frees 0.90 eV. The atoms then move, by 1.6 amu^½ Å in mass-weighted distance, and give 0.13 eV to phonons, so the emission peaks at 0.77 eV. Of that relaxation, 0.03 eV is the correction for the cell's size, mostly for the ions' polarisation beyond it. The motion and its forces are only those within the cell. By the forces that set off that motion, the phonons' mean energy is 31 meV, and so the Huang–Rhys factor is 4.2. That makes the band 0.15 eV wide at half its height in the cold, and 0.21 eV at 300 K. The two states' parabolas cross 1.1 eV up, which is the classical barrier to capture without light. Any error in HSE06's gap passes into these energies. Stiff modes rule the phonons' mean energy, so the Huang–Rhys factor is a lower bound. In our tests in GaN, this method's emission peaks were 0.15 to 0.9 eV too low.", "That near the valence-band top, and at so high a charge, (+3/+1) may not lie in the gap at all, given the error of the correction for the cell's size.", "With the Fermi level at the valence-band top, the formation energy is 7.55 eV at a charge of −2 and 9.84 eV at −3. By these runs those charges are never stable, and in a larger cell the defect may not keep them.", "The size correction reaches 1.9 eV in the first supercell, so the energy at a charge of +3 is less sure. The charge 0 is stable by only 0.12 eV, which is within this method's error, so it may not be stable at all. Each charge's spin was chosen in PBEsol, at a k-point that splits degenerate levels, so a higher one may be the true one. Only the nearest neighbours are listed, so longer bonds may be left out."]}, "run_times": {"this_property": ["Our DFT code, r²SCAN single point, 2 runs (2 atoms): 2 s (6×6×6 k-mesh) and 2 s (9×9×9 k-mesh) on 4 vCPUs (AMD EPYC).", "Our DFT code, r²SCAN single point with band energies, 3 runs (2 atoms): from 2 s (6×6×6 k-mesh, bands at 46 k-points) to 3 s (6×6×6 k-mesh, bands at 19 k-points) on 4 vCPUs (AMD EPYC), summing to 7 s.", "Our DFT code, HSE06 single point with band energies (2 atoms, 6×6×6 k-mesh, bands at 3 k-points): 6 s on 16 vCPUs (AMD EPYC).", "Our DFT code, r²SCAN DFPT Γ-point phonons, permittivity and Born charges with their ground state (2 atoms, 6×6×6 k-mesh, 11×11×11 k-mesh for the density and further k-points of its own for the field's response): 11 s on 4 vCPUs (AMD EPYC).", "pydefect, finite-size charge corrections, 46 runs: 1 to 3 s each on 4 vCPUs, summing to 97 s.", "Its runs, timed or not, include those on the perfect crystal, and any on an element, but not those behind its hull of competing phases."]}}